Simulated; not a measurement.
{"formula": "GeS2", "space_group": "I-42d", "property": "point defect", "of": {"defect": "Ga on Ge's site"}, "method": {"name": "HSE06 supercell at one k-point, with the atoms held where r²SCAN left them after a search in PBEsol, and corrected for its size", "program": "VASP 6.6.1, with our DFT code for the band gap and the permittivities, and pydefect 0.10.1 for the correction", "known_error": "Only two deep acceptors' levels were checked, which were 0.06 and 0.13 eV deeper than measured."}, "notes": ["Charges from +3 to −1 were calculated, in a supercell of 48 atoms whose images lie 11.4 Å apart. There, at one mean-value k-point, away from Γ, VASP relaxed 18 defect structures with PBEsol, and then, with r²SCAN, the best at each charge that the defect held. A relaxation stops, often at its first step in the second functional, once it is predicted to gain under 4 meV more in the first or 8 meV in the second, and that gain is counted. One that runs out of steps may have up to 50 meV left. The size correction (after Kumagai and Oba) uses a static permittivity of 7.5 to 9.0 by axis.", "This Ga has no valence electron left to give once the defect's charge is −1, so at +3 the further holes are on the host's atoms, some of which may have formed a new bond. Only the nearest neighbours are listed, so longer bonds may be left out.", "The remaining notes are on the crystal's structure and ground state.", "The measured crystal that matches it was made under high pressure, and may be only metastable at normal pressure.", "A real form can lie above another if it is made at high pressure or temperature. DFT can also misrank two forms, as r²SCAN puts rutile above anatase, and hcp Co above bcc.", "The gap in r²SCAN is typically 20 to 30% too narrow, by our tests."], "caution": "Some of these results are doubtful; see the notes after them.", "values": {"host_band_gap_eV": 3.7, "stable_charges": null, "transition_levels": [{"charges": "+3/0", "above_valence_band_eV": null, "below_conduction_band_eV": null}, {"charges": "0/-1", "above_valence_band_eV": null, "below_conduction_band_eV": null}]}, "structure": {"cell": {"a": 5.676, "c": 9.018}, "sites": [["Ge", "4a", 0, 0, 0], ["S", "8d", 0.2283, 0.25, 0.125]], "relaxed_in": "r²SCAN", "starting_structure": "a measured one from the Crystallography Open Database"}, "ground_state": {"method": "r²SCAN", "program": "our DFT code", "energy_above_hull_meV_per_atom": 7, "magnetic_order": "none"}, "notes_on_the_results": {"notes": ["VASP then ran HSE06 on four of the defect's structures and on the perfect cell, with the atoms held. Those are the states that were stable in r²SCAN or might become so, and the hybrid hasn't tested any other charge. The valence-band top is the perfect cell's highest level, moved by r²SCAN's step from its k-point to the true top, and the gap of 3.7 eV is HSE06's by our DFT code.", "As the Fermi level rises through the gap, the defect's charge seems to go from +3 to 0, then −1. (+3/0) isn't settled: at a charge of 0, the study in r²SCAN, with self-interaction taken out, traps its hole, and the hybrid binds it less than that study does, and by under 0.6 eV if at all, on a structure from that study. The charge of +3 may not be stable at all, since the state at a charge of 0 may lie lower. (0/−1) isn't settled: at a charge of 0, the study in r²SCAN, with self-interaction taken out, traps its hole, and the hybrid binds it less than that study does, and by under 0.6 eV if at all, on a structure from that study.", "Counting from the valence-band top, the study from r²SCAN's energies, in the same gap, has (+3/0) unsettled at 0.11 eV; (0/−1) at 0.87 eV. That study's energy at a charge of 0 isn't plain r²SCAN's, whose self-interaction tends to spread a carrier. The trapped hole's energy is taken from its orbital, as calculated in the same structure without that carrier. Not all of that study's levels are settled.", "At a charge of −1, it has 4 S at 2.28 Å, where Ge had 4 S at 2.23 Å. At a charge of +3, it has 4 S at 2.25 to 2.55 Å, where Ge had 4 S at 2.23 Å (of which 1 S is now 3.21 Å away), and lies 1.4 Å off the site, and one S atom has moved 1.5 Å off its site.", "With self-interaction taken out, the study in r²SCAN traps a hole 0.87 eV from the valence-band top, at a charge of 0. Methods can differ by half an eV or more on such a carrier, even on one structure.", "These further numbers aren't settled. A state at a charge of 0 isn't counted, since a carrier is bound less than in r²SCAN with its self-interaction taken out. If it is counted, then by HSE06's own states, at +3, 0 and −1, (+3/0) lies 0.30 eV above the valence-band top, and (0/−1) lies 0.55 eV above the valence-band top.", "HSE06 often makes so wide a gap too narrow, by a few tenths of an eV or, in the widest, by over 2 eV, so levels may lie further from one edge or both than is given, and one just inside the true gap may be missed.", "The remaining notes are on the crystal's structure and ground state.", "Its volume ends 6% larger than in the measured structure from which it began, which is beyond the usual error.", "The crystal lies 7 meV per atom above another structure of this formula, a measured one (COD 2106673) in space group P2_1/c, whose strongest bonds, judged by their lengths, form layers."]}, "run_times": {"this_property": ["Our DFT code, r²SCAN single point (6 atoms, 75 k-points): 5 s on 4 vCPUs (AMD EPYC).", "Our DFT code, HSE06 single point with band energies (6 atoms, 75 k-points, bands at 7 k-points): 40 s on 16 vCPUs (AMD EPYC).", "Our DFT code, r²SCAN single point with band energies (6 atoms, 5×5×5 k-mesh, bands at 4 k-points): 6 s on 4 vCPUs (AMD EPYC).", "Our DFT code, r²SCAN DFPT Γ-point phonons, permittivity and Born charges with their ground state (6 atoms, 75 k-points, further k-points of its own for the field's response): 14 s on 16 vCPUs (AMD EPYC).", "pydefect, finite-size charge corrections, 28 runs: 1 to 3 s each on 4 vCPUs (AMD EPYC), summing to 62 s.", "Its runs, timed or not, include those on the perfect crystal, and the semilocal search for the defect's structures."]}}